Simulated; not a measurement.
{"formula": "GaAlSe3", "space_group": "Cc", "property": "Seebeck coefficient against doping and temperature", "of": {"carriers": "holes"}, "method": {"name": "Boltzmann equation at a constant relaxation time, on HSE06's bands with spin–orbit coupling, as our own script fitted them to its levels and r²SCAN's", "program": "The DFT code and BoltzTraP2 26.3.1", "known_error": "In our only tests with gaps over 1 eV in r²SCAN, on three oxides and TiCoSb, whose gaps reach 2.2 eV, it fell short of all 14 measured coefficients, typically by a third."}, "notes": ["BoltzTraP2 interpolated the bands from 379 k-points that symmetry leaves distinct, and misses further points near the edges by about 1 meV.", "Each mass is that of one parabolic band with as many holes and the same conductivity or Seebeck coefficient.", "The values without an axis are for grains of all orientations side by side. In so low a symmetry the axes are the conductivity's principal ones, which are found anew at each doping and temperature.", "While one sign of carrier conducts, the coefficient depends on how the relaxation time changes with energy, and not on its length. The second set of values has scattering in proportion to the density of states, which in doped crystals missed measurements by more, nearly always falling short, and sometimes had the wrong sign.", "The highest power factor is sought among the dopings of 10¹⁷ to 10²¹ per cm³ that give the coefficient the carriers' own sign, and leave the Fermi level within 0.5 eV of the gap.", "Doping only moves the Fermi level in the static crystal's bands, which is crude at 10²¹ per cm³. Phonon drag and polarons are left out, and whether the crystal can be so doped or so heated isn't calculated.", "The remaining notes are on the crystal's structure and ground state.", "The gap in r²SCAN+rVV10 is typically 20 to 30% too narrow, by our tests."], "values": {"net_doping_per_cm3": [1e+18, 1e+19, 1e+20, 1e+21], "seebeck_coefficient_microvolt_per_K": {"300 K": [556, 361, 188, 67], "600 K": [673, 476, 283, 111], "900 K": [724, 526, 329, 143]}, "seebeck_coefficient_with_scattering_by_density_of_states_microvolt_per_K": {"300 K": [456, 262, 94, 34], "600 K": [583, 386, 198, 72], "900 K": [655, 457, 264, 103]}, "seebeck_coefficient_by_axis_microvolt_per_K": {"best conducting": {"300 K": [558, 362, 189, 70], "600 K": [675, 477, 284, 111], "900 K": [722, 524, 327, 137]}, "second": {"300 K": [545, 350, 174, 44], "600 K": [657, 460, 267, 110], "900 K": [735, 537, 342, 178]}, "third": {"300 K": [571, 377, 208, 66], "600 K": [687, 489, 295, 110], "900 K": [737, 539, 342, 155]}}, "conductivity_over_relaxation_time_1e18_per_ohm_m_s": {"300 K": [0.033, 0.32, 2.9, 18], "600 K": [0.022, 0.22, 2.1, 16], "900 K": [0.017, 0.17, 1.7, 14]}, "conductivity_over_relaxation_time_by_axis_1e18_per_ohm_m_s": {"best conducting": {"300 K": [0.08, 0.79, 7.0, 46], "600 K": [0.054, 0.54, 5.2, 40], "900 K": [0.042, 0.42, 4.1, 34]}, "second": {"300 K": [0.014, 0.13, 1.2, 5.7], "600 K": [0.0081, 0.08, 0.75, 5.0], "900 K": [0.0061, 0.061, 0.6, 4.9]}, "third": {"300 K": [0.005, 0.05, 0.46, 3.7], "600 K": [0.0039, 0.039, 0.38, 3.0], "900 K": [0.0032, 0.032, 0.31, 2.7]}}, "fermi_level_below_the_valence_band_top_eV": {"300 K": [-0.1, -0.04, 0.03, 0.15], "600 K": [-0.28, -0.16, -0.03, 0.13], "900 K": [-0.48, -0.3, -0.11, 0.1]}, "conductivity_mass_in_electron_masses": {"300 K": [0.86, 0.87, 0.98, 1.5], "600 K": [1.3, 1.3, 1.3, 1.8], "900 K": [1.6, 1.6, 1.7, 2.0]}, "seebeck_mass_in_electron_masses": {"300 K": [1.6, 1.7, 1.9, 2.3], "600 K": [2.0, 2.0, 2.1, 2.0], "900 K": [2.0, 2.0, 2.0, 1.9]}, "highest_power_factor_over_relaxation_time_1e10_W_per_m_K2_s": {"300 K": 12, "600 K": 23, "900 K": 30}, "doping_at_that_power_factor_per_cm3": {"300 K": 3e+20, "600 K": 4e+20, "900 K": 6e+20}, "seebeck_coefficient_at_that_power_factor_microvolt_per_K": {"300 K": 125, "600 K": 168, "900 K": 179}, "gap_of_these_bands_eV": 2.46}, "structure": {"cell": {"a": 6.671, "b": 11.716, "c": 6.65, "beta": 108.49}, "sites": [["Ga", "4a", 0, 0.2474, 0], ["Al", "4a", 0.0306, 0.4149, 0.5039], ["Se", "4a", 0.3705, 0.0779, 0.6206], ["Se", "4a", 0.3886, 0.2572, 0.1124], ["Se", "4a", 0.3965, 0.4163, 0.6419]], "relaxed_in": "r²SCAN+rVV10", "starting_structure": "a calculated one, made by putting other elements into a structure from the Materials Project or the Crystallography Open Database and relaxing it with the learned potential PET-OMat"}, "ground_state": {"method": "r²SCAN+rVV10", "program": "dft", "energy_above_hull_meV_per_atom": 5, "magnetic_order": "none"}, "notes_on_the_results": {"notes": ["The bands are r²SCAN's, corrected by a fit to HSE06's own levels at 40 k-points. Near the edges the fit misses a point that is left out of it by about 4 meV, on average.", "The bands have a gap of 2.46 eV, against a gap of 1.96 eV in r²SCAN with spin–orbit coupling.", "Within 0.3 eV of their top, the valence bands have maxima at Γ (one valley), at the zone-boundary point k = (0, 1, 0) (one valley, in one spin–orbit branch, 0.11 eV lower) and at Γ (one valley, 0.24 eV lower). Here k is in the reciprocal axes of the conventional cell. Valleys with a barrier of under 15 meV between them count as one. Where the coupling parts the spins, a valley that is named for a point may lie beside it."]}, "run_times": {"this_property": ["r²SCAN single point, 2 runs (10 atoms): 20 s (36 k-points) and 28 s (180 k-points) on 4 vCPUs.", "r²SCAN single point with band energies (10 atoms, 36 k-points, bands at 98 k-points): 14 s on 16 vCPUs (AMD EPYC).", "r²SCAN single point with band energies (10 atoms, 36 k-points, bands at 32 k-points): 23 s on 4 vCPUs (AMD EPYC).", "r²SCAN+SOC single point with band energies, 8 runs (10 atoms, 36 k-points): from 17 s (bands at 11 k-points) to 74 s (bands at 94 k-points) on 16 vCPUs, summing to 6.4 min.", "Gaussian-process model of a hybrid's correction to the bands, 3 runs: 3 s each on 4 vCPUs (AMD EPYC), summing to 9 s.", "HSE06+SOC single point with band energies, 3 runs (10 atoms, 3×3×3 k-mesh, light settings): from 2.8 min (bands at 12 k-points) to 3.9 min (bands at 9 k-points) on 16 vCPUs, summing to 10 min.", "BoltzTraP2, band interpolation and Boltzmann transport (10 atoms, 14 bands, 379 irreducible k-points): 8 s on 4 vCPUs (AMD EPYC).", "BoltzTraP2, band interpolation and search for valleys (10 atoms, 14 bands, 379 irreducible k-points): 4 s on 4 vCPUs (AMD EPYC).", "Together these used 4.6 vCPU-hours."]}}